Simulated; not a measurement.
{"formula": "InAlAs2", "space_group": "R3m", "property": "point defect", "of": {"defect": "Mg on Al's site"}, "method": {"name": "HSE06 supercell at one k-point, with the atoms held where r²SCAN+rVV10 left them after a search in PBEsol, and corrected for its size", "program": "VASP 6.6.1, with our DFT code for the band gap and the permittivities, and pydefect 0.10.1 for the correction", "known_error": "Only two deep acceptors' levels were checked, which were 0.06 and 0.13 eV deeper than measured."}, "notes": ["Charges from +1 to −1 were calculated, in a supercell of 48 atoms whose images lie 11.0 Å apart. There, at one mean-value k-point, away from Γ, VASP relaxed six defect structures with PBEsol, and then, with r²SCAN+rVV10, the best at each charge that the defect held. A relaxation stops, often at its first step in the second functional, once it is predicted to gain under 4 meV more in the first or 8 meV in the second, and that gain is counted. One that runs out of steps may have up to 50 meV left. The size correction (after Kumagai and Oba) uses a static permittivity of 12.2.", "Only the nearest neighbours are listed, so longer bonds may be left out.", "A shallow level's depth isn't the hybrid's own, since the model takes its mass and permittivity from the study in r²SCAN."], "caution": "Some of these results are doubtful; see the notes after them.", "structure": {"cell": {"a": 4.149, "c": 20.368}, "sites": [["In", "3a", 0, 0, 0], ["Al", "3a", 0, 0, 0.4989], ["As", "3a", 0, 0, 0.1293], ["As", "3a", 0, 0, 0.6186]], "relaxed_in": "r²SCAN+rVV10", "starting_structure": "a guess, made by putting other elements into another crystal's structure, and relaxing or resizing it with learned potentials"}, "values": {"host_band_gap_eV": 1.38, "stable_charges": [0, -1], "transition_levels": [{"charges": "0/-1", "above_valence_band_eV": 0.04, "below_conduction_band_eV": 1.34, "kind": "shallow acceptor"}]}, "ground_state": {"method": "r²SCAN+rVV10", "program": "our DFT code", "energy_above_hull_meV_per_atom": 25, "magnetic_order": "none"}, "notes_on_the_results": {"notes": ["VASP then ran HSE06 on two of the defect's structures and on the perfect cell, with the atoms held. Those are the states that were stable in r²SCAN or might become so, and the hybrid hasn't tested any other charge. The valence-band top is the perfect cell's highest level, moved by r²SCAN's step from its k-point to the true top, and the gap of 1.4 eV is HSE06's by our DFT code.", "As the Fermi level rises through the gap, the defect's charge goes from 0 to −1. (0/−1) is shallow: no deeper state of its hole was found, and a hydrogen-like model with a calculated band mass of 0.42 free-electron masses binds it by roughly 0.039 eV. No positive state was found to be stable in the gap.", "Counting from the valence-band top, the study from r²SCAN+rVV10's energies, in the same gap, has (0/−1) shallow, about 0.039 eV from the valence-band top by a hydrogen-like model.", "At a charge of −1, it has 4 As at 2.55 to 2.60 Å, where Al had 4 As at 2.44 to 2.51 Å.", "In HSE06 some of the charge is in a band at a charge of 0, so that state is left out.", "These further numbers aren't settled. A state at a charge of 0 isn't counted, since some of the charge is in a band. If it is counted, then by HSE06's own states, at 0 and −1, (0/−1) lies 0.08 eV above the valence-band top. The energy of so spread a hole depends on the cell. At its one k-point, the perfect crystal's highest filled level lies 0.22 eV below the valence-band top, and the hole gains up to 0.11 eV by exchange with itself.", "The remaining notes are on the crystal's structure and ground state.", "The crystal lies 25 meV per atom above another structure of this formula, one from Alexandria in space group I-42d.", "At its size, the gap in r²SCAN+rVV10 is typically 20 to 40% too narrow, by our tests, and can be under half the real one."]}, "run_times": {"this_property": ["Our DFT code, r²SCAN single point, 2 runs (4 atoms): 5 s (108 k-points) and 5 s (392 k-points) on 4 vCPUs (AMD EPYC).", "Our DFT code, r²SCAN single point with band energies, 3 runs (4 atoms): from 5 s (108 k-points, bands at 68 k-points) to 6 s (196 k-points, bands at 4 k-points) on 4 vCPUs (AMD EPYC), summing to 17 s.", "Our DFT code, HSE06 single point with band energies (4 atoms, 196 k-points, bands at 1 k-point): 26 s on 16 vCPUs (AMD EPYC).", "Our DFT code, r²SCAN DFPT Γ-point phonons, permittivity and Born charges with their ground state (4 atoms, 256 k-points, 1,372-point k-mesh for the density and further k-points of its own for the field's response): 38 s on 16 vCPUs (AMD EPYC).", "pydefect, finite-size charge corrections, 6 runs: 2 to 3 s each on 4 vCPUs (Intel Xeon), summing to 13 s.", "Its runs, timed or not, include those on the perfect crystal, and the semilocal search for the defect's structures."]}}